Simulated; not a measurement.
{"formula": "MnFeGe", "space_group": "P-62m", "property": "electric field gradients and quadrupole couplings", "method": {"name": "r²SCAN", "program": "dft", "known_error": "In our tests on 74 crystals, none a known magnet or with a U, 83 quadrupole couplings lay typically 10% from the measured ones, but small ones can be far off, and in four salts with nearly degenerate d orbitals Fe's Mössbauer splittings were mostly 1.6 to 3 times too large."}, "notes": ["The gradients are for atoms at rest. Vzz is the tensor's principal value of largest size. A coupling is the size of eQVzz/h, for the isotope's tabulated quadrupole moment Q (Stone, IAEA, INDC(NDS)-0833, 2021). A site's number counts its element's sites in the structure's order.", "The gradients are those of the magnetic state, whose order, uneven filling of the orbitals or slight distortion can give a site a gradient or an asymmetry that the structure's symmetry forbids. Where it makes a site's atoms differ, the largest is given. An NQR line leaves out the hyperfine field of that order, which would split it.", "The remaining notes are on the crystal's structure and ground state.", "r²SCAN puts the magnetic metals Cr, Fe and Co too low in energy beside many of their compounds, so one that has been made can seem unstable, most of all where that element is among its competing phases.", "r²SCAN can give a metal moments that are too large, or that the real one lacks, and can choose the wrong order.", "r²SCAN's large moments on Mn made several metals' volumes over 5% too large in our tests."], "caution": "Some of these results are doubtful; see the notes after them.", "values": {"sites": {"Mn": {"Vzz_1e21_V_per_m2": 2.8, "asymmetry": 0.93, "Vzz_axis": "at right angles to c", "isotope": "55Mn", "quadrupole_coupling_size_MHz": 22.4, "highest_NQR_line_MHz": 5.99}, "Fe": {"Vzz_1e21_V_per_m2": -1.76, "asymmetry": 0.23}, "Ge1": {"Vzz_1e21_V_per_m2": 1.9, "asymmetry": 0.0, "isotope": "73Ge", "quadrupole_coupling_size_MHz": 9.01, "highest_NQR_line_MHz": 1.5}, "Ge2": {"Vzz_1e21_V_per_m2": 10.7, "asymmetry": 0.0, "isotope": "73Ge", "quadrupole_coupling_size_MHz": 50.6, "highest_NQR_line_MHz": 8.43}}}, "structure": {"cell": {"a": 6.561, "c": 3.167}, "sites": [["Mn", "3f", 0.388, 0, 0], ["Fe", "3g", 0.73, 0, 0.5], ["Ge", "1a", 0, 0, 0], ["Ge", "2d", "1/3", "2/3", 0.5]], "relaxed_in": "r²SCAN", "starting_structure": "a calculated one from the Alexandria database"}, "ground_state": {"method": "r²SCAN", "program": "dft", "energy_above_hull_meV_per_atom": 31, "magnetic_order": "ferromagnetic"}, "notes_on_the_results": {"notes": ["By Löwdin's projections, Mn's d orbitals hold 5.76 electrons, and dxy + dx²−y² − (dxz + dyz)/2 − dz² is +0.09, with z along the axis of Vzz. These counts move charge from anions to cations, so they compare only between sites with like neighbours, and to about 0.03 electron. A positive imbalance makes Vzz more positive, but uneven p orbitals, which aren't counted, often outweigh it.", "At Fe, Ge1 and Ge2, a coarser mesh of k-points may change the gradient by up to a quarter, or by 0.04 × 10²¹ V/m² where it is small.", "Where the asymmetry is near 1, Vzz's sign and axis say little.", "The remaining notes are on the crystal's structure and ground state.", "The crystal lies 31 meV per atom above another structure of this formula, one built by analogy with a form of MnNiGe, in space group Pnma."]}, "run_times": {"this_property": ["r²SCAN single point with electric field gradients, 2 runs (9 atoms, spin-polarised): 64 s (2,000 k-points) and 1.9 min (4,394 k-points) on 16 vCPUs (AMD EPYC).", "r²SCAN single point (9 atoms, 1,024 k-points, spin-polarised): 1.8 min on 4 vCPUs (AMD EPYC).", "Together these used 54 vCPU-minutes."]}}